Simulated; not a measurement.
{"formula": "Ca2LuTaO6", "space_group": "P2_1/c", "property": "spin–orbit splittings at the band edges", "method": {"name": "r²SCAN with spin–orbit coupling", "program": "dft", "known_error": "In our tests on 11 semiconductors with no atom heavier than tellurium, r²SCAN's split-off energies were typically 5% under the measured ones (in Carrier and Wei, arXiv:cond-mat/0403409), while its gaps are usually too narrow, and its spin splittings have had only one test against measurement (Sakano et al., arXiv:1205.3005)."}, "notes": ["The bands, and so the gap, were made self-consistent with spin–orbit coupling, with no atom moved.", "The crystal has an inversion, which with time reversal keeps every level twofold, so no band's spins are split.", "r²SCAN puts lutetium's filled 4f level too high, so it may form the valence top here or mix into it, where a real crystal's doesn't.", "The remaining notes are on the crystal's structure and ground state.", "In a wide-gap oxide of Ti, V, Nb, Ta, Mo or W, the gap in r²SCAN is typically 0 to 15% below the measured edge of absorption, by our tests.", "With spin–orbit coupling a gap in r²SCAN is usually too narrow, so it needn't be nearer the real one than the gap without."], "values": {"r²SCAN_gap_without_the_coupling_eV": 4.42, "r²SCAN_gap_with_the_coupling_eV": 4.2, "valence_top_at": "Γ", "conduction_bottom_at": "Γ", "valence_spin_splitting_meV": 0, "valence_spin_splitting_coefficient_α_eV_Å": 0, "conduction_spin_splitting_meV": 0, "conduction_spin_splitting_coefficient_α_eV_Å": 0}, "structure": {"cell": {"a": 5.555, "b": 5.764, "c": 9.725, "beta": 124.79}, "sites": [["Ca", "4e", 0.262, 0.0532, 0.7477], ["Lu", "2a", 0, 0, 0], ["Ta", "2d", 0.5, 0, 0.5], ["O", "4e", 0.1554, 0.0429, 0.2636], ["O", "4e", 0.2636, 0.6877, 0.0534], ["O", "4e", 0.3783, 0.2134, 0.0614]], "relaxed_in": "r²SCAN", "starting_structure": "a guess, made by putting other elements into a known structure and scaling its cell"}, "ground_state": {"method": "r²SCAN", "program": "dft", "energy_above_hull_meV_per_atom": 0, "magnetic_order": "none"}, "notes_on_the_results": {"notes": ["Without the coupling, neither edge is a threefold level that lies clear of the other bands, so no split-off energy is given."]}, "run_times": {"this_property": ["r²SCAN+SOC single point with band energies (20 atoms, 36 k-points, with a search for the band edges over many further k-points): 25 s on 16 vCPUs (Intel Xeon)."]}}